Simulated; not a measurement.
{"subject": "A step of wet etching: the B–O bond of B(OH)₂–OSi(OH)₃, attacked in water by water, helped by acetic acid, with 3 further water molecules", "context": "The cluster is a free molecule that stands for one site of borosilicate glass, with no lattice to hold it. The etchant is met in etchants and developers with acetic acid. Clusters and etchants are crossed systematically, so this needn't be a workable etch, and one step's rate isn't a film's etch rate.", "cluster_smiles": "O[Si](O)(O)[O:2][B:1](O)O", "etchant_smiles": "[OH2:3].CC(O)=O", "numbered_atoms": "1 is the centre, 2 leaves it, and 3 or an atom like it attacks. Protons on N, O, S and halogens are free to move, so the names are of the starting forms.", "total_charge": 0, "method": {"search": "A learned potential (OrbMol-v2), with a correction for the solvent that we fitted to DFT, searched at random for the complexes, intermediates and saddles, with protons passing directly or by way of the other molecules. It kept only paths on which the named etchant breaks the named bond, though a water may bind the centre too, and which leave the cluster's other bonds whole. So an attack by another of the molecules, on another bond or on a capping group may be faster. Most of that search ran on a quicker network that we taught to copy the potential, which then refined the lowest. All structures are closed shells, so no path by way of radicals, or of the solid's own electrons and holes, was searched.", "structures_and_vibrations": "B3LYP-D4 in PySCF, in a C-PCM continuum of water with SMD's radii (but at least 2 Å for metals), then converged the lowest candidates, followed each saddle downhill to both its ends by relaxations in short steps, and gave the vibrations, by differences of its forces. Its basis is def2-SVP on H to F, and def2-TZVP on heavier atoms without the main groups' f functions, with diffuse functions on N, chalcogens and halogens. Every structure, vibration and energy here is from DFT or beyond. ", "energies": "Final energies are single points by PySCF, in the def2-TZVPD basis with density fitting, in SMD's continuum of water at 25 °C, with SMD18's radii for Br and I and at least 2 Å for each metal. Elements past Kr have def2's scalar-relativistic core potentials, and there is no other relativity, no spin–orbit coupling and no counterpoise correction. The second continuum is C-PCM, with 1.2 times the van der Waals radii (1.32 Å for H, and at least 2.4 Å for metals) and no surface tensions. The values in a vacuum are on the same structures. There most ions with two or more negative charges don't bind their last electrons, which only the basis holds in. CCSD(T) is a composite estimate of its basis limit in a vacuum, with ωB97M-V's solvation energy added: Hartree–Fock in quadruple zeta, MP2's correlation extrapolated from triple and quadruple zeta (both by PySCF), and Psi4's DLPNO-CCSD(T) less its local MP2 in triple zeta, with its normal cut-offs, but for a tight one on pairs and looser ones on triples. The bases are jun-cc-pV(n+d)Z for H, B to F and Al to Cl, cc-pwCVnZ for the d block, and aug-cc-pwCVnZ less its highest diffuse shell for the heavier p block, with core potentials from Cu on. The d block's outer cores and the heavier p block's d shells are correlated, and other cores are frozen. On 14 small reactions of ours, the local approximation was 0.014 eV (0.6% of their mean size) from canonical CCSD(T) on average, and at most 0.04 eV (3%), and bound every complex a little too weakly.", "charges_and_bond_orders": "Charges, Wiberg's bond orders (both in intrinsic atomic orbitals) and frontier levels are ωB97M-V's in SMD. Atoms are numbered by their lines in that point's own structure, and angles are in degrees.", "free_energies": "A free energy adds to each method's energy the zero-point and thermal terms of a rigid rotor and harmonic oscillator, with Grimme's free-rotor entropy for soft modes, at 1 mol/L. Each state is the lowest arrangement that was found for it, with no symmetry number or entropy of conformers, so values are for one bond. Changes of conformer and of hydrogen bonds, the moves of protons away from an intermediate's centre or within the reactants' and products' complexes, and a metal's uptake of water are all taken to be fast.", "barriers_and_rates": "The barrier is the largest rise in free energy along the path, from the separate reactants, their complex, or any intermediate that is reached before that rise's top. B3LYP-D4, with estimated thermal terms, judges which minima off the path are so reached. But where such a minimum seemed deep enough to raise the barrier, and its way in lay within about 30 kJ/mol of that top, ωB97M-V at 25 °C settles it for all methods. Every method's barrier is along the path that is lowest by ωB97M-V, which needn't be its own lowest. Rates are Eyring's, with no tunnelling or recrossing. The continuum is that of pure water at 25 °C at every temperature, which is a rough stand-in for a hot or concentrated bath, and its own entropy is counted in the energy. Bringing molecules together costs a gas's entropy here, so a barrier from the separate reactants probably grows too fast with temperature, by roughly 15 kJ/mol in 100 K, and these rates give no reliable activation energy."}, "known_errors": "These calculations missed their check against measurements, in every method. On 31 measured rates of molecules in water, ωB97M-V's barriers are 13 kJ/mol (17%) off on average, which is over a hundredfold in rate. It orders 49 of 53 clearly different pairs of molecules' rates rightly, but its differences are about as far off as the measured ones are large. Against 19 etch rates of Si, Ge and their compounds, each taken as one site's barrier, it's 27 kJ/mol (30%) off, and orders only 16 of 21 clear pairs rightly, so it doesn't predict selectivities. Its 22 activation energies are 30 kJ/mol (51%) too low on average. No molecule tested an oxidation, fluoride's attack on Si, or any bond of Si or Ge but Si–O, and nothing tested HfO₂, ZrO₂, a low-k film or any III–V compound but AlN. For four reactions of fluoroborates, ωB97M-V's barriers are 16 kJ/mol (17%) off on average. Water's own path also runs in such a bath, so a barrier above water's doesn't mean that this etchant slows the step. In our own tests, three new searches in place of the one, with an earlier and less thorough way of following them up, moved 102 barriers by 4 kJ/mol (6%) on average, 13 of them by over 10, and by at most 26. Converging and vibrating the structures again in a triple-zeta basis on every atom moved 21 smaller cases' barriers by 1.2 kJ/mol (1.4%) on average, and by at most 4. The forces leave out the grid's response. Adding it, on a finer grid, moved 34 structures' free energies by 0.3 kJ/mol on average (0.4% of a typical barrier), and by at most 3.", "separate_reactants": {"about": "The zero of every level is the cluster alone at 1 mol/L, and the etchant together with its waters at 1 mol/L, each in the continuum. The etchant's waters are arranged as in a further search, for forms with fewer hydrogen bonds, whose softer vibrations lower the free energy. ", "cluster": {"centre": "B2", "centre's_charge": 0.99, "centre's_neighbours": [{"atoms": "B2–O4", "group": "O(Si), which leaves", "length_ang": 1.375, "bond_order": 0.94, "charge": -0.89, "hydrogen_bonds_accepted": 0}, {"atoms": "B2–O1", "group": "OH", "length_ang": 1.367, "bond_order": 1.01, "charge": -0.75, "hydrogen_bonds_accepted": 0, "angle_from_the_leaving_atom": 121}, {"atoms": "B2–O3", "group": "OH", "length_ang": 1.369, "bond_order": 1.0, "charge": -0.75, "hydrogen_bonds_accepted": 0, "angle_from_the_leaving_atom": 119}], "highest_filled_eV": -11.565, "lowest_empty_eV": 0.49}, "etchant_with_its_waters": {"molecules": "C₂H₄O₂ + 4 H₂O", "highest_filled_eV": -10.804, "imaginary_modes_counted_as_real_per_cm": ["11i"]}}, "mechanism": "associative: the centre takes a new group, and the bond breaks afterwards", "lowest_path_found": [{"point": "the reactants' complex", "molecules": "BSiH₅O₆ + C₂H₄O₂ + 4 H₂O", "free_energy_at_25_C_kJ_per_mol": {"ωB97M-V": 13.5, "PBE0-D3(BJ)": 8.5, "r²SCAN-D4": 4.3, "LC-ωPBE-D3(BJ)": 18.0, "ωB97M-V in C-PCM": 12.4}, "energy_without_thermal_terms_by_ωB97M-V_kJ_per_mol": -70.9, "centre": "B6", "centre's_charge": 0.95, "centre's_neighbours": [{"atoms": "B6–O5", "group": "O(Si), which leaves", "length_ang": 1.364, "bond_order": 0.97, "charge": -0.86, "hydrogen_bonds_accepted": 0}, {"atoms": "B6–O7", "group": "OH", "length_ang": 1.382, "bond_order": 0.97, "charge": -0.72, "hydrogen_bonds_accepted": 1, "angle_from_the_leaving_atom": 116}, {"atoms": "B6–O8", "group": "OH", "length_ang": 1.361, "bond_order": 1.04, "charge": -0.75, "hydrogen_bonds_accepted": 0, "angle_from_the_leaving_atom": 125}], "imaginary_modes_counted_as_real_per_cm": ["41i"]}, {"point": "saddle 1", "what": "Between the two ends of its descents, B6–O16 forms.", "unstable_mode_per_cm": "210i", "that_mode_mostly_changes": ["B6–O16"], "free_energy_at_25_C_kJ_per_mol": {"ωB97M-V": 45.2, "PBE0-D3(BJ)": 46.5, "r²SCAN-D4": 40.8, "LC-ωPBE-D3(BJ)": 50.7, "ωB97M-V in C-PCM": 46.7}, "energy_without_thermal_terms_by_ωB97M-V_kJ_per_mol": -34.7, "centre": "B6", "centre's_charge": 0.92, "centre's_neighbours": [{"atoms": "B6–O5", "group": "O(Si), which leaves", "length_ang": 1.414, "bond_order": 0.85, "charge": -0.88, "hydrogen_bonds_accepted": 1}, {"atoms": "B6–O7", "group": "OH", "length_ang": 1.394, "bond_order": 0.94, "charge": -0.77, "hydrogen_bonds_accepted": 0, "angle_from_the_leaving_atom": 118}, {"atoms": "B6–O8", "group": "OH", "length_ang": 1.392, "bond_order": 0.94, "charge": -0.77, "hydrogen_bonds_accepted": 0, "angle_from_the_leaving_atom": 116}, {"atoms": "B6–O16", "group": "OH₂", "length_ang": 1.997, "bond_order": 0.28, "charge": -0.7, "hydrogen_bonds_accepted": 0, "angle_from_the_leaving_atom": 101}]}, {"point": "intermediate 1", "what": "an adduct", "molecules": "BSiH₇O₇ + C₂H₄O₂ + 3 H₂O", "free_energy_at_25_C_kJ_per_mol": {"ωB97M-V": 32.3, "PBE0-D3(BJ)": 28.6, "r²SCAN-D4": 23.8, "LC-ωPBE-D3(BJ)": 32.2, "ωB97M-V in C-PCM": 30.6}, "energy_without_thermal_terms_by_ωB97M-V_kJ_per_mol": -51.1, "centre": "B6", "centre's_charge": 0.89, "centre's_neighbours": [{"atoms": "B6–O5", "group": "O(Si), which leaves", "length_ang": 1.459, "bond_order": 0.77, "charge": -0.88, "hydrogen_bonds_accepted": 1}, {"atoms": "B6–O7", "group": "OH", "length_ang": 1.446, "bond_order": 0.83, "charge": -0.75, "hydrogen_bonds_accepted": 1, "angle_from_the_leaving_atom": 111}, {"atoms": "B6–O8", "group": "OH", "length_ang": 1.447, "bond_order": 0.83, "charge": -0.76, "hydrogen_bonds_accepted": 1, "angle_from_the_leaving_atom": 109}, {"atoms": "B6–O16", "group": "OH₂", "length_ang": 1.566, "bond_order": 0.59, "charge": -0.62, "hydrogen_bonds_accepted": 0, "angle_from_the_leaving_atom": 106}], "imaginary_modes_counted_as_real_per_cm": ["17i"]}, {"point": "saddle 2", "what": "Between the two ends of its descents, H27 moves from O12 to O5 and H33 moves from O16 to O13.", "unstable_mode_per_cm": "840i", "that_mode_mostly_changes": ["O16–H33", "O13–H33", "O12–H27", "O5–H27"], "free_energy_at_25_C_kJ_per_mol": {"ωB97M-V": 49.1, "PBE0-D3(BJ)": 37.3, "r²SCAN-D4": 28.6, "LC-ωPBE-D3(BJ)": 43.3, "ωB97M-V in C-PCM": 45.4}, "energy_without_thermal_terms_by_ωB97M-V_kJ_per_mol": -15.5, "note": "By ωB97M-V, with the thermal terms, it lies under a neighbouring minimum, and so is no barrier from that side.", "centre": "B6", "centre's_charge": 0.89, "centre's_neighbours": [{"atoms": "B6–O5", "group": "OH(Si), which leaves", "length_ang": 1.559, "bond_order": 0.6, "charge": -0.8, "hydrogen_bonds_accepted": 0}, {"atoms": "B6–O7", "group": "OH", "length_ang": 1.445, "bond_order": 0.84, "charge": -0.76, "hydrogen_bonds_accepted": 1, "angle_from_the_leaving_atom": 105}, {"atoms": "B6–O8", "group": "OH", "length_ang": 1.444, "bond_order": 0.84, "charge": -0.75, "hydrogen_bonds_accepted": 1, "angle_from_the_leaving_atom": 110}, {"atoms": "B6–O16", "group": "OH", "length_ang": 1.474, "bond_order": 0.75, "charge": -0.68, "hydrogen_bonds_accepted": 1, "angle_from_the_leaving_atom": 106}], "other_changing_bonds": [{"atoms": "O5–H27", "length_ang": 1.145, "bond_order": 0.46}, {"atoms": "O12–H27", "length_ang": 1.279, "bond_order": 0.35}, {"atoms": "O13–H33", "length_ang": 1.175, "bond_order": 0.45}, {"atoms": "O16–H33", "length_ang": 1.245, "bond_order": 0.37}]}, {"point": "intermediate 2", "what": "an adduct", "molecules": "BSiH₇O₇ + C₂H₄O₂ + 3 H₂O", "free_energy_at_25_C_kJ_per_mol": {"ωB97M-V": 51.4, "PBE0-D3(BJ)": 46.6, "r²SCAN-D4": 41.6, "LC-ωPBE-D3(BJ)": 51.6, "ωB97M-V in C-PCM": 50.3}, "energy_without_thermal_terms_by_ωB97M-V_kJ_per_mol": -28.3, "centre": "B6", "centre's_charge": 0.9, "centre's_neighbours": [{"atoms": "B6–O5", "group": "OH(Si), which leaves", "length_ang": 1.735, "bond_order": 0.42, "charge": -0.8, "hydrogen_bonds_accepted": 0}, {"atoms": "B6–O7", "group": "OH", "length_ang": 1.424, "bond_order": 0.87, "charge": -0.73, "hydrogen_bonds_accepted": 1, "angle_from_the_leaving_atom": 105}, {"atoms": "B6–O8", "group": "OH", "length_ang": 1.425, "bond_order": 0.87, "charge": -0.74, "hydrogen_bonds_accepted": 1, "angle_from_the_leaving_atom": 105}, {"atoms": "B6–O16", "group": "OH", "length_ang": 1.423, "bond_order": 0.86, "charge": -0.73, "hydrogen_bonds_accepted": 1, "angle_from_the_leaving_atom": 102}]}, {"point": "saddle 3", "what": "Between the two ends of its descents, B6–O5 breaks.", "unstable_mode_per_cm": "62i", "that_mode_mostly_changes": ["O5–B6"], "free_energy_at_25_C_kJ_per_mol": {"ωB97M-V": 53.1, "PBE0-D3(BJ)": 48.7, "r²SCAN-D4": 43.8, "LC-ωPBE-D3(BJ)": 54.0, "ωB97M-V in C-PCM": 51.7}, "energy_without_thermal_terms_by_ωB97M-V_kJ_per_mol": -28.5, "centre": "B6", "centre's_charge": 0.9, "centre's_neighbours": [{"atoms": "B6–O5", "group": "OH(Si), which leaves", "length_ang": 1.777, "bond_order": 0.39, "charge": -0.8, "hydrogen_bonds_accepted": 0}, {"atoms": "B6–O7", "group": "OH", "length_ang": 1.42, "bond_order": 0.88, "charge": -0.73, "hydrogen_bonds_accepted": 1, "angle_from_the_leaving_atom": 104}, {"atoms": "B6–O8", "group": "OH", "length_ang": 1.42, "bond_order": 0.88, "charge": -0.74, "hydrogen_bonds_accepted": 1, "angle_from_the_leaving_atom": 104}, {"atoms": "B6–O16", "group": "OH", "length_ang": 1.418, "bond_order": 0.87, "charge": -0.73, "hydrogen_bonds_accepted": 1, "angle_from_the_leaving_atom": 101}]}, {"point": "the products' complex", "molecules": "SiH₄O₄ + BH₃O₃ + C₂H₄O₂ + 3 H₂O", "free_energy_at_25_C_kJ_per_mol": {"ωB97M-V": 18.5, "PBE0-D3(BJ)": 11.9, "r²SCAN-D4": 9.7, "LC-ωPBE-D3(BJ)": 23.4, "ωB97M-V in C-PCM": 24.2}, "energy_without_thermal_terms_by_ωB97M-V_kJ_per_mol": -70.0, "centre": "B6", "centre's_charge": 0.96, "centre's_neighbours": [{"atoms": "B6–O5", "group": "OH(Si), which leaves", "length_ang": 4.946, "bond_order": 0, "charge": -0.91, "hydrogen_bonds_accepted": 1}, {"atoms": "B6–O7", "group": "OH", "length_ang": 1.378, "bond_order": 0.98, "charge": -0.75, "hydrogen_bonds_accepted": 0}, {"atoms": "B6–O8", "group": "OH", "length_ang": 1.365, "bond_order": 1.03, "charge": -0.77, "hydrogen_bonds_accepted": 0}, {"atoms": "B6–O16", "group": "OH", "length_ang": 1.373, "bond_order": 0.99, "charge": -0.74, "hydrogen_bonds_accepted": 1}]}], "barrier": {"at_25_C_kJ_per_mol": {"ωB97M-V": 53.1, "PBE0-D3(BJ)": 48.7, "r²SCAN-D4": 43.8, "LC-ωPBE-D3(BJ)": 54.0, "ωB97M-V in C-PCM": 51.7}, "range_over_the_methods_kJ_per_mol": 10.2, "that_range_as_percent_of_ωB97M-V's_barrier": 19, "by_ωB97M-V_it_runs": "from the separate reactants to saddle 3", "its_parts_by_ωB97M-V_kJ_per_mol": {"energy_in_a_vacuum": -49.2, "the_continuum": 20.7, "zero_point_energy": 14.7, "thermal_enthalpy": -8.1, "minus_T_times_entropy": 74.9}, "the_same_rise_by_the_structures'_B3LYP-D4_kJ_per_mol": 40.2}, "rates": [{"celsius": 25, "barrier_by_ωB97M-V_kJ_per_mol": 53.1, "log10_of_the_rate_per_second_with_1_mol_per_L_of_etchant": {"ωB97M-V": 3.5, "PBE0-D3(BJ)": 4.3, "r²SCAN-D4": 5.1, "LC-ωPBE-D3(BJ)": 3.3, "ωB97M-V in C-PCM": 3.7}, "log10_of_the_dilute_rate_constant_from_the_separate_reactants_by_ωB97M-V_L_per_mol_s": 3.5}, {"celsius": 80, "barrier_by_ωB97M-V_kJ_per_mol": 66.5, "log10_of_the_rate_per_second_with_1_mol_per_L_of_etchant": {"ωB97M-V": 3.0, "PBE0-D3(BJ)": 3.7, "r²SCAN-D4": 4.4, "LC-ωPBE-D3(BJ)": 2.9, "ωB97M-V in C-PCM": 3.2}}], "another_path": {"mechanism": "associative: the centre takes a new group, and the bond breaks afterwards", "points": ["the reactants' complex", "saddle 1", "intermediate 1", {"point": "saddle 4", "what": "Between the two ends of its descents, B6–O5 breaks, H27 moves from O12 to O5 and H33 moves from O16 to O13.", "unstable_mode_per_cm": "718i", "that_mode_mostly_changes": ["O13–H33", "O16–H33"], "free_energy_at_25_C_kJ_per_mol": {"ωB97M-V": 60.1, "PBE0-D3(BJ)": 50.6, "r²SCAN-D4": 44.1, "LC-ωPBE-D3(BJ)": 55.3, "ωB97M-V in C-PCM": 63.3}, "energy_without_thermal_terms_by_ωB97M-V_kJ_per_mol": -0.9, "centre": "B6", "centre's_charge": 0.92, "centre's_neighbours": [{"atoms": "B6–O5", "group": "OH(Si), which leaves", "length_ang": 1.672, "bond_order": 0.47, "charge": -0.8, "hydrogen_bonds_accepted": 0}, {"atoms": "B6–O7", "group": "OH", "length_ang": 1.411, "bond_order": 0.91, "charge": -0.78, "hydrogen_bonds_accepted": 0, "angle_from_the_leaving_atom": 107}, {"atoms": "B6–O8", "group": "OH", "length_ang": 1.416, "bond_order": 0.9, "charge": -0.79, "hydrogen_bonds_accepted": 0, "angle_from_the_leaving_atom": 106}, {"atoms": "B6–O16", "group": "OH₂", "length_ang": 1.474, "bond_order": 0.73, "charge": -0.67, "hydrogen_bonds_accepted": 0, "angle_from_the_leaving_atom": 102}], "other_changing_bonds": [{"atoms": "O5–H27", "length_ang": 1.047, "bond_order": 0.59}, {"atoms": "O12–H27", "length_ang": 1.465, "bond_order": 0.22}, {"atoms": "O13–H33", "length_ang": 1.231, "bond_order": 0.4}, {"atoms": "O16–H33", "length_ang": 1.19, "bond_order": 0.42}]}, "the products' complex"], "barrier_at_25_C_kJ_per_mol": {"ωB97M-V": 60.1, "PBE0-D3(BJ)": 50.6, "r²SCAN-D4": 44.1, "LC-ωPBE-D3(BJ)": 55.3, "ωB97M-V in C-PCM": 63.3}}, "net_reaction": {"about": "That bond's reaction with the neutral reagent, between separate molecules in the continuum with no explicit water, each at 1 mol/L but for water, which is pure. Against eight measured equilibria, ωB97M-V's net reactions are 28 kJ/mol (109%) too favourable for the four in which HF replaces a borate's OH, and 6 (47%) off on average for the rest.", "smiles": "O + OB(O)O[Si](O)(O)O >> OB(O)O + O[Si](O)(O)O", "free_energy_at_25_C_kJ_per_mol": {"ωB97M-V": -10.5, "PBE0-D3(BJ)": -11.5, "r²SCAN-D4": -11.2, "LC-ωPBE-D3(BJ)": -10.7, "CCSD(T)": -9.6, "ωB97M-V in C-PCM": -9.5}, "energy_without_thermal_terms_by_ωB97M-V_kJ_per_mol": 4.2}, "other_saddles_or_held_points": {"about": "These are the structures' own B3LYP-D4 energies, with no thermal terms, above the reactants' complex. None is on the paths above.", "list": [{"between": ["the products' complex", "an adduct"], "is_a_saddle": true, "energy_kJ_per_mol": 60.7, "changing_bonds_ang": ["O–B 1.66", "O–H 1.14", "O–H 1.28"]}, {"between": ["intermediate 2", "an adduct"], "is_a_saddle": true, "energy_kJ_per_mol": 68.6, "changing_bonds_ang": ["O–H 1.16", "O–H 1.26"]}, {"between": ["intermediate 1", "an adduct"], "is_a_saddle": true, "energy_kJ_per_mol": 70.5, "changing_bonds_ang": ["O–H 1.14", "O–H 1.61", "O–H 1.29"]}]}, "starts_in_the_search": 8803, "series": ["B–OSi(OH)₃, with OH or F on the centre, in which what changes is the number of F groups on the centre", "B(OH)₂ bound to a bridge, in which what changes is the group that leaves", "B(OH)₂–OSi(OH)₃ with each etchant"], "structures_ang": {"the separate cluster": ["O 2.422 1.452 0.560", "B 1.533 0.458 0.258", "O 1.956 -0.838 0.142", "O 0.203 0.745 0.060", "Si -1.135 -0.137 -0.262", "O -1.400 -1.011 1.094", "O -0.992 -1.056 -1.603", "O -2.360 0.864 -0.652", "H 2.009 2.328 0.617", "H 2.907 -0.954 0.293", "H -2.158 -1.614 1.121", "H -0.351 -1.783 -1.606", "H -2.633 1.546 -0.021"], "the reactants' complex": ["O -1.275 2.146 -2.439", "Si -1.088 1.658 -0.908", "O 0.434 2.009 -0.401", "O -2.223 2.434 -0.027", "O -1.282 0.041 -0.819", "B -1.357 -1.128 -0.120", "O -1.051 -2.270 -0.835", "O -1.715 -1.233 1.190", "O 0.859 -1.579 -2.738", "C 1.068 -0.980 3.496", "C 1.292 -0.273 2.194", "O 1.901 -0.996 1.286", "O 0.932 0.895 1.998", "O 2.321 0.035 -1.044", "O 0.009 0.606 -4.209", "O -1.804 1.231 2.414", "H -0.798 1.615 -3.137", "H 0.687 1.657 0.491", "H -2.233 2.174 0.922", "H -1.080 -3.083 -0.309", "H -1.853 -0.374 1.654", "H 1.255 -2.335 -3.198", "H 0.181 -1.953 -2.130", "H 0.528 -0.336 4.199", "H 2.041 -1.271 3.922", "H 0.500 -1.905 3.314", "H 2.044 -0.522 0.386", "H 1.875 -0.576 -1.680", "H 1.760 0.838 -1.045", "H 0.318 -0.197 -3.724", "H 0.818 1.023 -4.544", "H -2.226 1.377 3.274", "H -0.837 1.274 2.567"], "saddle 1": ["O 1.505 2.110 -0.623", "Si 1.145 0.722 -1.392", "O 1.815 0.719 -2.881", "O -0.496 0.635 -1.433", "O 1.748 -0.618 -0.691", "B 2.210 -0.960 0.601", "O 2.237 -2.311 0.940", "O 3.195 -0.136 1.139", "O 0.972 -2.904 -2.234", "C -2.394 3.065 2.310", "C -1.464 2.415 1.333", "O -2.064 1.902 0.279", "O -0.242 2.348 1.499", "O -1.460 -1.829 -1.724", "O -1.594 -1.727 1.029", "O 0.657 -0.405 1.727", "H 0.945 2.309 0.163", "H 1.518 1.376 -3.528", "H -0.920 -0.254 -1.602", "H 1.569 -2.832 0.472", "H 3.552 -0.486 1.968", "H 1.298 -2.866 -3.147", "H 1.413 -2.160 -1.774", "H -3.043 2.290 2.748", "H -3.045 3.781 1.787", "H -1.830 3.567 3.104", "H -1.423 1.443 -0.349", "H -2.180 -2.047 -2.334", "H -0.662 -2.338 -2.023", "H -1.606 -1.848 0.051", "H -1.606 -2.623 1.397", "H 0.427 0.544 1.719", "H -0.176 -0.884 1.470"], "intermediate 1": ["O -2.282 1.804 1.088", "Si -1.838 0.225 1.161", "O -3.001 -0.639 0.412", "O -1.748 -0.178 2.736", "O -0.383 0.075 0.427", "B 0.645 -0.961 0.453", "O 0.087 -2.239 0.834", "O 1.761 -0.502 1.250", "O 0.750 0.057 3.723", "C 1.952 3.669 -1.916", "C 1.492 2.325 -1.439", "O 0.539 2.381 -0.531", "O 1.963 1.264 -1.855", "O -2.062 -2.996 -0.551", "O -0.643 -1.992 -2.652", "O 1.173 -1.097 -1.015", "H -2.492 2.184 0.222", "H -2.778 -1.541 0.072", "H -0.863 -0.067 3.176", "H 0.766 -2.886 1.070", "H 2.493 -1.136 1.264", "H 1.222 -0.114 2.868", "H 0.980 0.967 3.964", "H 2.338 4.243 -1.060", "H 2.731 3.561 -2.679", "H 1.094 4.224 -2.324", "H 0.236 1.476 -0.212", "H -2.435 -3.873 -0.375", "H -1.243 -2.910 0.006", "H -1.281 -2.419 -2.030", "H -1.133 -1.262 -3.061", "H 0.466 -1.433 -1.666", "H 1.494 -0.207 -1.361"], "saddle 2": ["O -2.324 1.656 1.323", "Si -1.822 0.108 1.178", "O -2.924 -0.570 0.207", "O -1.698 -0.681 2.589", "O -0.306 0.163 0.472", "B 0.772 -0.951 0.306", "O 1.812 -0.594 1.243", "O 0.175 -2.250 0.510", "O 0.711 -0.584 3.737", "C 1.760 3.717 -1.813", "C 1.370 2.367 -1.292", "O 0.423 2.278 -0.460", "O 2.013 1.356 -1.742", "O -2.005 -2.821 -0.935", "O -0.560 -1.584 -2.918", "O 1.255 -0.845 -1.082", "H -1.915 2.220 1.996", "H -2.714 -1.442 -0.218", "H -0.835 -0.629 3.090", "H 2.573 -1.188 1.168", "H 0.129 -2.486 1.447", "H 0.900 0.257 4.181", "H 1.225 -0.556 2.890", "H 1.295 3.843 -2.806", "H 1.400 4.513 -1.151", "H 2.849 3.778 -1.944", "H 0.046 1.152 0.015", "H -2.392 -3.706 -0.855", "H -1.187 -2.806 -0.372", "H -1.046 -0.810 -3.243", "H -1.204 -2.075 -2.357", "H 0.579 -1.126 -1.762", "H 1.644 0.294 -1.402"], "intermediate 2": ["O -2.415 1.702 1.197", "Si -1.875 0.159 1.195", "O -2.982 -0.642 0.327", "O -1.692 -0.487 2.669", "O -0.375 0.148 0.454", "B 0.863 -1.065 0.376", "O 0.217 -2.272 0.771", "O 1.863 -0.629 1.292", "O 0.731 -0.328 3.765", "C 1.878 3.567 -2.191", "C 1.393 2.281 -1.592", "O 0.391 2.220 -0.869", "O 2.119 1.233 -1.898", "O -1.998 -2.968 -0.594", "O -0.699 -1.799 -2.728", "O 1.252 -1.012 -0.992", "H -2.014 2.337 1.809", "H -2.747 -1.544 -0.012", "H -0.812 -0.398 3.135", "H 0.171 -2.380 1.732", "H 2.351 0.143 0.971", "H 1.252 -0.383 2.926", "H 0.935 0.543 4.138", "H 1.235 4.402 -1.890", "H 2.914 3.750 -1.865", "H 1.891 3.474 -3.288", "H -0.092 0.959 -0.092", "H -2.369 -3.850 -0.441", "H -1.170 -2.903 -0.053", "H -1.289 -2.273 -2.099", "H -1.217 -1.038 -3.032", "H 0.540 -1.301 -1.618", "H 1.752 0.356 -1.506"], "saddle 3": ["O -2.427 1.711 1.219", "Si -1.881 0.170 1.203", "O -2.994 -0.627 0.336", "O -1.697 -0.488 2.673", "O -0.386 0.157 0.461", "B 0.882 -1.084 0.374", "O 0.224 -2.280 0.766", "O 1.868 -0.638 1.293", "O 0.730 -0.336 3.768", "C 1.877 3.575 -2.197", "C 1.388 2.290 -1.600", "O 0.376 2.226 -0.893", "O 2.123 1.243 -1.892", "O -2.007 -2.954 -0.591", "O -0.678 -1.825 -2.727", "O 1.256 -1.011 -0.991", "H -2.017 2.344 1.827", "H -2.758 -1.526 -0.008", "H -0.816 -0.402 3.136", "H 0.183 -2.394 1.726", "H 2.363 0.128 0.969", "H 1.251 -0.392 2.929", "H 0.936 0.535 4.141", "H 1.233 4.410 -1.900", "H 2.912 3.757 -1.867", "H 1.895 3.481 -3.294", "H -0.107 0.958 -0.095", "H -2.382 -3.834 -0.439", "H -1.178 -2.895 -0.052", "H -1.279 -2.287 -2.099", "H -1.190 -1.070 -3.056", "H 0.547 -1.311 -1.617", "H 1.754 0.369 -1.504"], "the products' complex": ["O -1.794 -1.245 0.941", "Si -1.192 -0.677 2.355", "O -1.561 -1.763 3.518", "O -1.911 0.746 2.684", "O 0.443 -0.537 2.284", "B -1.383 0.428 -2.210", "O -1.483 1.452 -3.127", "O -0.584 -0.643 -2.489", "O -1.255 2.559 0.771", "C 1.919 2.303 -1.535", "C 1.846 1.204 -0.520", "O 1.285 1.343 0.572", "O 2.401 0.075 -0.899", "O -0.267 -2.694 -0.684", "O 2.016 -2.032 0.650", "O -2.126 0.592 -1.067", "H -1.264 -1.901 0.413", "H -1.256 -1.605 4.424", "H -1.722 1.489 2.049", "H -0.947 1.297 -3.919", "H -0.526 -1.356 -1.813", "H -0.299 2.359 0.704", "H -1.641 2.049 0.028", "H 1.083 2.161 -2.240", "H 1.806 3.279 -1.049", "H 2.856 2.251 -2.105", "H 0.802 0.173 1.687", "H -0.431 -3.617 -0.930", "H 0.631 -2.659 -0.278", "H 2.775 -2.540 0.975", "H 1.534 -1.692 1.440", "H -2.032 -0.119 -0.391", "H 2.278 -0.679 -0.239"], "saddle 4": ["O -1.187 1.109 2.095", "Si -1.066 -0.393 1.507", "O -2.146 -0.767 0.352", "O -1.238 -1.456 2.731", "O 0.434 -0.560 0.793", "B 1.190 -1.932 0.210", "O 0.359 -3.032 0.509", "O 2.475 -1.960 0.804", "O -4.759 -0.668 0.790", "C 2.900 2.632 -1.808", "C 2.231 1.384 -1.303", "O 1.562 1.435 -0.233", "O 2.400 0.308 -1.971", "O -0.276 3.203 0.723", "O -1.250 -1.440 -2.152", "O 1.225 -1.678 -1.241", "H -0.909 1.910 1.565", "H -3.126 -0.721 0.539", "H -0.761 -1.298 3.559", "H 0.459 -3.327 1.424", "H 3.025 -1.202 0.560", "H -5.063 0.217 1.049", "H -5.032 -1.245 1.522", "H 3.021 2.602 -2.899", "H 2.338 3.524 -1.501", "H 3.902 2.684 -1.350", "H 0.898 0.284 0.382", "H -0.857 3.499 0.006", "H 0.464 2.726 0.278", "H -1.645 -2.281 -2.430", "H -1.681 -1.223 -1.291", "H 0.304 -1.637 -1.640", "H 1.806 -0.696 -1.578"]}, "run_times": ["search by a learned potential (OrbMol-v2) plus a model of solvation (33 atoms): 654 s on 32 vCPUs (AMD EPYC).", "convergence of saddles, with the descents to their ends, by B3LYP-D4 in C-PCM water, in PySCF, 8 runs (33 atoms): 336 to 1,661 s each on 16 vCPUs (AMD EPYC).", "relaxation of the lowest candidates by B3LYP-D4 in C-PCM water, in PySCF, 5 runs (33 atoms): 60 to 864 s each on 16 vCPUs (AMD EPYC).", "vibrations by B3LYP-D4 in C-PCM water, in PySCF, 8 runs (33 atoms): 803 to 1,353 s each on 32 vCPUs (AMD EPYC, Intel Xeon).", "def2-TZVPD single points in PySCF, in four functionals in SMD water, and in ωB97M-V also in C-PCM and a vacuum, 12 runs (33 atoms): 886 to 1,602 s each on 8 vCPUs (AMD EPYC, Intel Xeon).", "search by a learned potential (OrbMol-v2) plus a model of solvation, 2 runs (13 to 20 atoms): 172 to 767 s each on 16 vCPUs (AMD EPYC).", "relaxation of the lowest candidates by B3LYP-D4 in C-PCM water, in PySCF, 5 runs (3 to 20 atoms): 17 to 275 s each on 4 vCPUs (AMD EPYC, Intel Xeon).", "vibrations by B3LYP-D4 in C-PCM water, in PySCF, 2 runs (13 to 20 atoms): 165 to 231 s each on 16 vCPUs (AMD EPYC).", "search by a learned potential (OrbMol-v2) plus a model of solvation, 3 runs (3 to 9 atoms): 10 to 208 s each on 4 vCPUs (AMD EPYC).", "vibrations by B3LYP-D4 in C-PCM water, in PySCF, 3 runs (3 to 9 atoms): 7 to 62 s each on 4 vCPUs (AMD EPYC).", "def2-TZVPD single points in PySCF, in four functionals in SMD water, and in ωB97M-V also in C-PCM and a vacuum, 5 runs (3 to 20 atoms): 18 to 510 s each on 4 vCPUs (AMD EPYC, Intel Xeon)."]}